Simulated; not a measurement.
{"formula": "Sn2GeS4", "space_group": "Cm", "property": "relaxed structure and formation energy", "method": {"name": "r²SCAN+rVV10", "program": "dft"}, "notes": ["A learned potential took the relaxation's first steps, and DFT finished it. No distortion of lower symmetry was looked for, except any that an order of spins or orbitals brings, so the crystal may be unstable against one.", "The values with spin–orbit coupling rest on a further run, with no atom moved. All the others leave it out.", "The hull is built from a list of measured and predicted phases of these elements, in the same method. Most of those were relaxed by a learned potential and then loosely by DFT, which in a few left the potential's cell as it was.", "A label such as S1 counts that element's sites, in the structure's order.", "The formation energy is relative to grey Sn, diamond Ge and orthorhombic S₈."], "caution": "Some of these results are doubtful; see the notes after them.", "structure": {"cell": {"a": 9.268, "b": 7.533, "c": 6.166, "beta": 119.34}, "sites": [["Sn", "4b", 0, 0.2298, 0], ["Ge", "2a", 0.3647, 0, 0.4625], ["S", "2a", 0.3454, 0, 0.083], ["S", "2a", 0.6079, 0, 0.8245], ["S", "4b", 0.2518, 0.2545, 0.4674]], "relaxed_in": "r²SCAN+rVV10", "before_relaxation": {"source": "a calculated one from the Alexandria database", "space_group": "Cm", "cell": {"a": 9.628, "b": 7.735, "c": 6.188, "beta": 119.13}, "sites": [["Sn", "4b", 0, 0.2369, 0], ["Ge", "2a", 0.3835, 0, 0.4882], ["S", "2a", 0.3531, 0, 0.0993], ["S", "2a", 0.6225, 0, 0.8493], ["S", "4b", 0.2806, 0.2483, 0.5146]]}}, "values": {"formation_energy_eV_per_atom": -0.388, "energy_above_hull_meV_per_atom": 85, "cohesive_energy_eV_per_atom": 3.72, "band_gap_eV": 0.56, "gap_is_direct": false, "least_direct_gap_eV": 0.82, "density_g_per_cm3": 3.88, "volume_Å3_per_atom": 26.8, "magnetic_order": "none", "formation_energy_with_spin_orbit_eV_per_atom": -0.381, "band_gap_with_spin_orbit_eV": 0.53, "least_direct_gap_with_spin_orbit_eV": 0.81, "dimensions_of_bonding": 3, "is_polar": true, "nearest_neighbours_Å": {"Ge–S": 2.19, "Sn–S": 2.68}, "neighbours": {"Sn": "4 S (2 at 2.68, 1 at 2.72 and 1 at 2.95 Å) and 1 Sn at 3.46 Å [SnS₄, all to one side, with angles of 76 to 171°; 1 more S at 3.45 Å]", "Ge": "4 S (2 at 2.19, 1 at 2.26 and 1 at 2.27 Å) [GeS₄ tetrahedron, angles 103 to 124°]", "S1": "1 Ge at 2.26 Å and 2 Sn at 2.68 Å", "S2": "1 Ge at 2.27 Å and 2 Sn at 2.72 Å", "S3": "1 Ge at 2.19 Å and 2 Sn at 2.68 and 2.95 Å"}, "shortest_distances_of_other_pairs_Å": {"Sn–Ge": 3.55}, "lowest_mixture_of_other_formulas": [{"formula": "SnGeS3", "space_group": "P2_1/c", "share_of_atoms": 0.714, "formation_energy_eV_per_atom": -0.454, "structure_is_from": "the Materials Project"}, {"formula": "SnS", "space_group": "Pnma", "share_of_atoms": 0.286, "formation_energy_eV_per_atom": -0.522, "structure_is_from": "the Materials Project"}], "energy_above_that_mixture_meV_per_atom": 85}, "notes_on_the_results": {"notes": ["With a gap as narrow as this crystal's, r²SCAN+rVV10 can put the wrong valley lowest, as it does in Ge.", "Through its 4 S, Sn shares edges with 1 Sn and 1 Ge, and corners with 2 Sn (Sn–S–Sn 173°) and 2 Ge. Through its 4 S, Ge shares edges with 2 Sn, and corners with 4 Sn.", "Without a learned potential's first steps, DFT ends in a similar structure, which isn't clearly lower.", "Another structure of this formula, one built by analogy with a form of Sn₂SiS₄, in space group P2_1/c, lies 63 meV per atom below the crystal. That structure has a formation energy of −0.451 eV per atom and 24.9 Å³ per atom, and is listed with 28 atoms in its primitive cell. On its own mesh of k-points, that structure's gap is 1.7 eV in r²SCAN+rVV10.", "No moments survive from a start with parallel spins.", "The band gap is indirect, from the zone-boundary point k = (1, 0, −0.5) to the zone-boundary point k = (0, 0, 0.5). The least direct gap lies at the zone-boundary point k = (1, 0, −0.5). Here k is in the reciprocal axes of the conventional cell.", "At its size, the gap in r²SCAN+rVV10 is typically 20 to 40% too narrow, by our tests, and can be under half the real one."], "on_the_method": {"known_error": "On compounds with a large volume per atom in our tests, it missed measured formation enthalpies by 0.06 eV per atom and volumes by 1.7% on average. Its competing phases and elements may have used any of our builds. Put on one zero, their energies agreed within 0.13 meV per atom in nine of ten, but about one magnetic run in fifty ended in another state."}}, "run_times": {"relaxation_and_ground_state": ["The learned potential PET-MAD, first guess at the structure, which DFT may not use (7 atoms): 16 s on 4 vCPUs (AMD EPYC).", "r²SCAN+rVV10 single point, 4 runs (7 atoms): from 8 s (60 k-points) to 15 s (245 k-points) on 4 vCPUs (AMD EPYC), summing to 49 s.", "r²SCAN+rVV10 relaxation, 3 runs (7 atoms): from 13 s (105 k-points, 9 steps) to 18 s (245 k-points, 5 steps) on 16 vCPUs (AMD EPYC), summing to 45 s.", "r²SCAN+rVV10 relaxation, 3 runs (7 atoms): from 10 s (48 k-points, 2 steps) to 20 s (48 k-points, 8 steps) on 4 vCPUs (AMD EPYC), summing to 48 s.", "r²SCAN+rVV10 single point with band energies (7 atoms, 120 k-points, bands at 189 k-points): 11 s on 16 vCPUs (AMD EPYC).", "r²SCAN+rVV10 single point with band energies (7 atoms, 120 k-points, bands at 10 k-points): 10 s on 4 vCPUs (AMD EPYC).", "r²SCAN+rVV10+SOC single point with band energies (7 atoms, 60 k-points, bands at 10 k-points): 11 s on 16 vCPUs (AMD EPYC).", "Together these used 26 vCPU-minutes."]}}